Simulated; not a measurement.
{"formula": "WSiO5", "space_group": "C2/c", "property": "elastic stiffness", "method": {"name": "r²SCAN, from the stresses under strains of about 1% with the atoms relaxed, at 0 K", "program": "dft", "known_error": "In our tests of r²SCAN on semiconductors and insulators without moments, the bulk modulus was typically 6% from the measured one (167 crystals), and the shear modulus 4%, mostly too high (57)."}, "notes": ["The constants are the independent ones, in Voigt's notation, with x along a and y in the plane of a and b.", "The first three moduli are a polycrystal's, as Hill's means of Reuss's and Voigt's bounds, and they give the sound speeds and the Debye temperature. The hydrostatic bulk modulus is a single crystal's, in the limit of zero pressure. The minimum conductivity is Cahill's estimate of what vibrations alone would carry in the same solid fully disordered, at high temperature, and isn't the crystal's.", "An elastically stable crystal can still have unstable vibrations.", "The values leave out spin–orbit coupling.", "The remaining notes are on the crystal's structure and ground state.", "The gap in r²SCAN is typically 20 to 30% too narrow, by our tests."], "caution": "Some of these results are doubtful; see the notes after them.", "values": {"bulk_modulus_GPa": 84.4, "shear_modulus_GPa": 61.3, "young_modulus_GPa": 148, "poisson_ratio": 0.21, "elastically_stable": true, "elastic_constants_GPa": {"C11": 315, "C12": 72.1, "C13": 125, "C22": 61.0, "C23": 14.9, "C33": 285, "C44": 32.8, "C55": 143, "C66": 72.8, "C15": 57.1, "C25": 3.4, "C35": -67.5, "C46": 6.8}, "density_g_per_cm3": 5.51, "hydrostatic_bulk_modulus_GPa": 48.2, "bulk_modulus_bounds_GPa": [48.2, 121], "shear_modulus_bounds_GPa": [42.9, 79.7], "universal_anisotropy_index": 5.8, "bulk_over_shear_modulus": 1.38, "young_moduli_along_x_y_z_GPa": [139, 41.4, 164], "linear_compressibilities_along_x_y_z_per_TPa": [-3.97, 19.7, 5.06], "longitudinal_sound_speed_km_per_s": 5.49, "transverse_sound_speed_km_per_s": 3.34, "mean_sound_speed_km_per_s": 3.69, "debye_temperature_K": 472, "minimum_lattice_thermal_conductivity_W_per_m_K": 1.3}, "structure": {"cell": {"a": 7.431, "b": 7.417, "c": 7.341, "beta": 119.5}, "sites": [["W", "4a", 0, 0, 0], ["Si", "4e", 0, 0.3775, 0.25], ["O", "4e", 0, 0.9345, 0.25], ["O", "8f", -0.001, 0.2457, 0.072], ["O", "8f", 0.2054, 0.5005, 0.3517]], "relaxed_in": "r²SCAN", "starting_structure": "a calculated one from the Alexandria database"}, "ground_state": {"method": "r²SCAN", "program": "dft", "energy_above_hull_meV_per_atom": 62, "magnetic_order": "none"}, "notes_on_the_results": {"notes": ["The crystal is so anisotropic that its polycrystal's moduli are only a rough guide."]}, "run_times": {"this_property": ["r²SCAN relaxation in a fixed cell for the elastic constants, 6 runs (14 atoms, 128 k-points): from 17 s (1 step) to 42 s (6 steps) on 4 vCPUs, summing to 2.3 min.", "r²SCAN relaxation in a fixed cell for the elastic constants (14 atoms, 128 k-points, 5 steps): 4 s on one H100 GPU.", "r²SCAN relaxation in a fixed cell for the elastic constants, 2 runs (14 atoms, 128 k-points): 31 s (6 steps) and 36 s (7 steps) on 16 vCPUs (Intel Xeon).", "Together these used 27 vCPU-minutes and 4 s of an H100."]}}